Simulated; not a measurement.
{"formula": "Na2CuPuCl8", "space_group": "P-1", "property": "refractive index and optical absorption", "method": {"name": "r²SCAN+rVV10 by independent particles, moved to HSE06's gap, without excitons, local fields, phonons or spin–orbit coupling", "program": "dft", "known_error": "We have no test on magnets, and in our tests on 54 other crystals with direct gaps over 1.2 eV, it missed the refractive index measured below the gap by 3% on average."}, "notes": ["Spin–orbit coupling, which is left out, splits a partly filled f shell, and may change the gap and this spectrum markedly.", "The onsets share the error of HSE06's gap. We have no test on such magnets, and in our tests on four magnetic dioxides of actinides HSE06 missed the measured gap by 0.3 eV on average.", "Coordinates of k are in the reciprocal axes of the conventional cell.", "The remaining notes are on the crystal's structure and ground state.", "r²SCAN binds monovalent Cu in halides too weakly against divalent Cu and the metal, by 0.3 to 0.5 eV for each Cu atom in our tests against measurement. So it makes the real CuCl, CuBr and CuI unstable, and halides with less Cu too stable.", "A partly filled 5f shell has several states in r²SCAN, and a calculation can end in one that is up to 0.1 eV per atom above the lowest, with another gap and another ranking of the magnetic orders.", "r²SCAN puts the filled 5f levels of plutonium too high and the empty ones too low, so the real gap may be much wider than r²SCAN's, as it was by 1.5 to 2 eV in our tests of three dioxides.", "r²SCAN+rVV10 can choose the wrong magnetic order, or give one to a crystal that really has none."], "caution": "Some of these results are doubtful; see the notes after them.", "values": {"refractive_index_at_long_wavelengths": 1.83, "electronic_permittivity": 3.35, "refractive_index_at_589_nm": 1.92, "refractive_index_at_589_nm_by_polarisation": {"at 24° from b": 1.78, "at 45° from a": 1.94, "at 26° from c": 2.03}, "birefringence_at_long_wavelengths": 0.164, "birefringence_at_589_nm": 0.249, "abbe_number": null, "onset_of_direct_absorption_at_1_per_μm_eV": 2.46, "onset_above_band_gap_eV": 0.22, "onset_of_direct_absorption_at_10_per_μm_eV": 3.62, "direct_absorption_at_589_nm_per_μm": 0, "efficiency_of_an_ideal_solar_cell_0.5_μm_thick_by_direct_absorption_percent": 11.1}, "structure": {"cell": {"a": 6.16, "b": 7.363, "c": 7.823, "alpha": 86.13, "beta": 87.27, "gamma": 60.13}, "sites": [["Na", "2i", 0.503, 0.4978, 0.2342], ["Cu", "1a", 0, 0, 0], ["Pu", "1b", 0, 0, 0.5], ["Cl", "2i", 0.0265, 0.2547, 0.2678], ["Cl", "2i", 0.0194, 0.2107, 0.7587], ["Cl", "2i", 0.4151, 0.7982, 0.9871], ["Cl", "2i", 0.4802, 0.7596, 0.4828]], "relaxed_in": "r²SCAN+rVV10", "starting_structure": "a calculated one from the Alexandria database"}, "ground_state": {"method": "r²SCAN+rVV10", "program": "dft", "energy_above_hull_meV_per_atom": 45, "magnetic_order": "ferrimagnetic", "kind_of_order_is_decided_in_this_method": false}, "notes_on_the_results": {"notes": ["Every transition is moved up by 1.28 eV, which makes the least direct gap 2.25 eV, as in HSE06. That is also its band gap, to within 0.02 eV.", "The transition across r²SCAN+rVV10's least direct gap, at the zone-boundary point k = (0.5, 0, 0.5), is forbidden or nearly so: its Kane energy 2|p|²/m is under 0.01 eV. No transition at that point up to 3.0 eV higher has a mean Kane energy of 1 eV.", "Some polarisation reaches 1 per μm at 2.43 eV, and at 2.78 eV all of them do, a spread of 0.35 eV. The first polarisation lies at 48° from c and the last at 23° from b, 78° apart. In between, the strongest absorption falls back to 1.3 per μm, at 2.60 eV.", "Up to 9 eV, the mean ε₂, smoothed by 0.1 eV, has 5 peaks, of which the lowest in energy and the most prominent are 0.89 at 2.8 eV, 1.2 at 3.7 eV, 2.1 at 5.6 eV and 2.0 at 6.7 eV.", "The mean index rises by 0.1137 from 656 to 486 nm, for an Abbe number of 8.1, which doesn't count, since the crystal absorbs at or near those wavelengths.", "Sunlight (AM1.5G) offers 10.0 mA/cm² above the band gap of 2.23 eV, of which a film 500 nm thick on a mirror, with no reflection at its front, absorbs 6.2. With only the radiative loss of a perfect absorber with that gap, a film's efficiency would be 11.1%. That is as uncertain as the absorption near the edge.", "The shift exceeds the gap that it corrects, so the strength of the absorption near the edge is uncertain. Where that absorption is strong, the index is uncertain too, even at long wavelengths. In a magnet one shift for all transitions is crude, and those within an ion's own shell, which colour many such crystals, are missing. Local fields would lower the index and the absorption most for light polarised perpendicular to its layers. In our tests on four layered semiconductors, that index less the one within the layers was 0.2 to 0.6 too high, so a large birefringence may be half the real one, and a small one many times too small or of the wrong sign. With Pu, spin–orbit coupling could lower the edge by anything from almost nothing to about 1.2 eV, and no value from this spectrum is corrected for that. If p, d or f levels of Pu form a band edge, spin–orbit coupling mixes them, which can brighten a weak or forbidden transition, though not one that parity forbids, and can shrink the spread between polarisations. r²SCAN+rVV10 misplaces the f levels of Pu, so the transitions from or to them are unreliable.", "The remaining notes are on the crystal's structure and ground state.", "The crystal's relaxation moved far from the starting structure.", "The ground state's moments on plutonium are the spins alone, without the orbital moments that spin–orbit coupling brings. The real moments on plutonium, and their order, may be quite different, or they may vanish.", "The magnetic order is undecided, since the lowest states are too close to rank with confidence."]}, "run_times": {"this_property": ["HSE06 single point with band energies, 2 runs (12 atoms, 24 k-points, bands at 6 k-points, spin-polarised): 7.2 to 8.5 min each on 16 vCPUs (Intel Xeon).", "PBEsol+U single point, 2 runs (12 atoms, 8 k-points, spin-polarised): 23 to 30 s each on 4 vCPUs (Intel Xeon).", "PBEsol+U search for the lowest filling of the orbitals (12 atoms, 8 k-points, spin-polarised, light settings): 60 s on 4 vCPUs (Intel Xeon).", "r²SCAN+rVV10 single point with independent-particle optics, 2 runs (12 atoms, 144 k-points, spin-polarised): 4.0 min (1 k-point for the optics, 31 empty bands) and 13 min (68 empty bands, k·p interpolation between the k-points) on 16 vCPUs (Intel Xeon).", "Together these used 8.9 vCPU-hours."]}}